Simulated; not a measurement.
{"formula": "Sr3WN3", "space_group": "P6_3/m", "property": "Bader charges", "method": {"name": "r²SCAN, with Bader's analysis of the density", "program": "our DFT code", "known_error": "In our tests on over 100 crystals, our DFT code's and VASP's mean charges of an element differed by 0.01 e in the median, and by about 0.3 e at most, in perchlorates, where our DFT code's match a calculation with all the electrons."}, "notes": ["A Bader charge is not an oxidation state: in a salt it's usually smaller, and in an alloy it also counts how the atoms share the space.", "Our own script averages the atoms' charges, and gives any maximum of the density on a bond between two like atoms of a non-metal or metalloid to those atoms.", "Electrons between the atoms, as in an electride, count as an atom's unless the density has a maximum there.", "The values leave out spin–orbit coupling."], "caution": "The crystal's structure or ground state is in some doubt; see the notes after the results.", "values": {"mean_charges_e": {"Sr": 1.39, "W": 1.27, "N": -1.71}, "mean_basin_volumes_Å3": {"Sr": 20.2, "W": 22.0, "N": 18.8}, "electrons_outside_the_atoms_per_formula_unit": 0.32}, "structure": {"cell": {"a": 7.945, "c": 5.336}, "sites": [["Sr", "6h", 0.35, 0.0952, 0.25], ["W", "2c", "1/3", "2/3", 0.25], ["N", "6h", 0.1159, 0.6953, 0.25]], "relaxed_in": "r²SCAN", "starting_structure": "a calculated one from the Materials Project"}, "ground_state": {"method": "r²SCAN", "program": "our DFT code", "energy_above_hull_meV_per_atom": 39, "magnetic_order": "none"}, "notes_on_the_results": {"notes": ["The density has maxima away from the nuclei, whose 0.32 electrons per formula unit belong to no atom.", "The basins leave out 5% of the cell, where the density is under 0.001 electrons per bohr³ or belongs to no atom.", "The remaining notes are on the crystal's structure and ground state.", "The ground state's bands, in r²SCAN, touch or overlap only slightly, and that functional can close a real gap."]}, "run_times": {"this_property": ["Our DFT code, r²SCAN single point with Bader charges (14 atoms, 441 k-points): 10 s on 16 vCPUs (AMD EPYC)."]}}